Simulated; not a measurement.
{"formula": "TiB", "space_group": "Pnma", "property": "lattice thermal conductivity", "of": {"temperature_K": 300}, "method": {"name": "the phonons' Boltzmann equation with three-phonon, four-phonon and isotope scattering but none by electrons, and wave-like tunnelling between branches, on forces from r²SCAN", "program": "The DFT code, phono3py 4.13 and FourPhonon 1.3, with our own scripts for the force constants", "known_error": "In our test on six metals, against the lattice's part in published calculations that have the electrons' scattering, three came within 15% and three were about 2 to 4 times too high, and four carbides and nitrides that we checked for their high values were 4 to 9 times too high."}, "notes": ["The conductivity is a mean over directions, for the perfect lattice as it is at 0 K, whether or not that survives to this temperature.", "The force constants were fitted to the forces in 140 randomly displaced supercells, without the long-range forces of Born charges, which need a gap.", "In r²SCAN the crystal has no gap, or one of under 0.1 eV. Heat that electrons carry, which is most of a good metal's, is left out, and so is their scattering of phonons. In our test, InAs, InSb and black phosphorus, whose calculated gaps are under 0.1 eV, came within 13% of their measured conductivities. Cu, TiC and θ-TaN came within 15% of the lattice's part in published calculations that have that scattering, but W was 4 times as high. Al was about 2 to 3.5 times as high as published even without it.", "The strongest bonds set the cubic forces' share, which says little of a loosely held atom.", "The carriers' medians are weighted by the heat that each mode carries, and that of the free path needn't be the product of the other two. These medians follow whichever modes still carry the heat, so more scattering can raise them.", "Branches are counted from the lowest at each wavevector.", "The phonons' mesh has 1,155 wavevectors, and a listed mode's share of the heat is that of all its equivalent wavevectors together. The modes nearest Γ also stand for the longer waves that the mesh misses, so their shares, and those of the lowest frequencies, depend on the mesh.", "The grains' walls are taken to scatter every phonon.", "The heat capacity and the diffusivity too are the vibrations' alone.", "The supercells' electrons are smeared by 0.2 eV, which weakens any anomaly that comes from the Fermi surface.", "Wavevectors q are in the reciprocal axes of the conventional cell."], "caution": "Some of these results are doubtful; see the notes after them.", "values": {"conductivity_W_per_m_K": 77, "conductivity_by_axis_W_per_m_K": {"a": 77, "b": 87, "c": 66}, "isotopically_pure_conductivity_W_per_m_K": 85, "conductivity_in_100_nm_grains_W_per_m_K": 26, "lattice_thermal_diffusivity_mm2_per_s": 28, "isochoric_heat_capacity_MJ_per_m3_K": 2.75, "heat_carriers": {"median_free_path_nm": 250, "median_speed_km_per_s": 5.9, "median_lifetime_ps": 45, "percent_of_heat_capacity_that_carries_half_the_heat": 1.3}, "frequency_below_which_heat_is_carried_cm-1": {"50%": 147, "90%": 220}, "percent_of_heat_by_frequency_cm-1": {"0 to 100": 15, "100 to 125": 21, "125 to 150": 17, "150 to 175": 19, "175 to 200": 12, "200 to 225": 8, "225 to 250": 4, "over 250": 5}, "percent_of_heat_by_branch": {"1": 32, "2": 25, "3": 33, "4": 3, "5": 3, "6": 1, "7 to 24": 3}, "modes_that_carry_the_most_heat": [{"branch": 3, "at": "q = (0, 1/15, 1/11)", "equivalent_wavevectors": 4, "frequency_cm-1": 101, "speed_km_per_s": 9.8, "lifetime_ps": 99, "percent_of_heat": 3.2}, {"branch": 3, "at": "q = (1/7, 1/15, 1/11)", "equivalent_wavevectors": 8, "frequency_cm-1": 128, "speed_km_per_s": 9.5, "lifetime_ps": 46, "percent_of_heat": 2.5}, {"branch": 3, "at": "q = (1/7, 0, 1/11)", "equivalent_wavevectors": 4, "frequency_cm-1": 100, "speed_km_per_s": 9.4, "lifetime_ps": 81, "percent_of_heat": 2.5}, {"branch": 3, "at": "q = (1/7, 1/15, 0)", "equivalent_wavevectors": 4, "frequency_cm-1": 113, "speed_km_per_s": 10, "lifetime_ps": 63, "percent_of_heat": 2.2}, {"branch": 3, "at": "q = (0, 1/15, 0)", "equivalent_wavevectors": 2, "frequency_cm-1": 80, "speed_km_per_s": 10, "lifetime_ps": 86, "percent_of_heat": 1.9}, {"branch": 3, "at": "q = (0, 2/15, 1/11)", "equivalent_wavevectors": 4, "frequency_cm-1": 162, "speed_km_per_s": 8.6, "lifetime_ps": 86, "percent_of_heat": 1.6}, {"branch": 3, "at": "q = (0, 2/15, 0)", "equivalent_wavevectors": 2, "frequency_cm-1": 151, "speed_km_per_s": 9.0, "lifetime_ps": 140, "percent_of_heat": 1.6}, {"branch": 3, "at": "q = (1/7, 1/15, 2/11)", "equivalent_wavevectors": 8, "frequency_cm-1": 164, "speed_km_per_s": 8.5, "lifetime_ps": 38, "percent_of_heat": 1.4}], "heat_capacity_weighted_anharmonic_linewidth_percent_of_frequency": 0.35, "cubic_forces_at_classical_thermal_displacements_percent_of_harmonic": 12, "four_phonon_percent_of_heat_carrying_phonons_scattering": 1, "tunnelling_percent_of_conductivity": 0}, "measured": ["Measured on TiB (Pnma): thermal conductivity 19.5 W/(m K) (ceramic, nanostructured, hot-pressed)."], "structure": {"cell": {"a": 6.102, "b": 3.048, "c": 4.558}, "sites": [["Ti", "4c", 0.1776, 0.25, 0.1226], ["B", "4c", 0.03, 0.25, 0.5995]], "relaxed_in": "r²SCAN", "starting_structure": "a measured one from the Crystallography Open Database"}, "ground_state": {"method": "r²SCAN", "program": "dft", "energy_above_hull_meV_per_atom": 0, "magnetic_order": "none"}, "notes_on_the_results": {"notes": ["Its phonons live so long that scattering by electrons, which is left out, may well dominate. So the conductivity may be several times too high, and fall too fast with temperature.", "The conductivity would be 1% higher without four-phonon scattering, and 2% higher in the relaxation-time approximation.", "Our own correction for the longest sound waves, which phono3py's mesh samples poorly, gives 10% of the conductivity.", "A separate calculation of its harmonic spectrum, by frozen waves, found no imaginary mode at its own wavevectors."]}, "run_times": {"this_property": ["Drawing of randomly displaced supercells: 2 s on 4 vCPUs (AMD EPYC).", "r²SCAN single point, 144 runs: from 6 s (24 atoms, 72 k-points) to 79 s (40 atoms, 144 k-points) on 16 vCPUs, summing to 51 min.", "phono3py and FourPhonon, phonon Boltzmann transport with three-phonon scattering and randomly sampled four-phonon processes, after a fit of force constants to given forces (8 atoms, 1,155 three-phonon q-points): 2.2 min on 16 vCPUs (AMD EPYC).", "Together these used 14 vCPU-hours."]}}